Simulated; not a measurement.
{"formula": "Tl3NbSe4", "space_group": "I-43m", "property": "electronic permittivity and Born charges", "method": {"name": "HSE06 perturbation theory, with the ions held, on the structure from r²SCAN+rVV10", "program": "dft", "known_error": "In our tests of HSE06 on 19 crystals without moments, the electronic permittivity was typically 2% from the measured one, and at worst 35% too low."}, "notes": ["The indices and the reflectance, at normal incidence, hold well below the gap and above the vibrations, and the polarisability is by Clausius and Mossotti's relation.", "Tensors have x along a and y in the plane of a and b, and a Born tensor is that of the atom at its site's listed position, with a row for each direction of the field.", "The structure's stability wasn't tested in HSE06.", "The values leave out spin–orbit coupling.", "The remaining notes are on the crystal's structure and ground state.", "The gap in r²SCAN+rVV10 is typically 20 to 30% too narrow, by our tests.", "With spin–orbit coupling a gap in r²SCAN+rVV10 is usually too narrow, so it needn't be nearer the real one than the gap without."], "structure": {"cell": {"a": 7.858}, "sites": [["Tl", "6b", 0, 0.5, 0.5], ["Nb", "2a", 0, 0, 0], ["Se", "8c", 0.1768, 0.1768, 0.1768]], "relaxed_in": "r²SCAN+rVV10", "starting_structure": "a calculated one from the Materials Project"}, "values": {"electronic_permittivity": 7.51, "refractive_index": 2.74, "principal_refractive_indices": [2.74, 2.74, 2.74], "birefringence": 0.0, "reflectance_below_the_gap": 0.216, "electronic_polarisability_Å3_per_formula_unit": 39.6, "electronic_permittivity_tensor": [[7.51, 0, 0], [0, 7.51, 0], [0, 0, 7.51]], "born_charges_e": [{"site": "Tl", "mean": 2.18, "tensor": [[3.89, 0, 0], [0, 1.33, 0], [0, 0, 1.33]]}, {"site": "Nb", "mean": 1.94}, {"site": "Se", "mean": -2.12, "tensor": [[-2.12, -0.63, -0.63], [-0.63, -2.12, -0.63], [-0.63, -0.63, -2.12]]}]}, "ground_state": {"method": "r²SCAN+rVV10", "program": "dft", "energy_above_hull_meV_per_atom": 0, "magnetic_order": "none"}, "run_times": {"this_property": ["HSE06 single point (8 atoms, 3×3×3 k-mesh): 14 s on 16 vCPUs (AMD EPYC).", "HSE06 DFPT permittivity and Born charges with their ground state (8 atoms, 3×3×3 k-mesh, 6×6×6 k-mesh for the field's response in a reduced basis, 8×8×8 k-mesh for the sum of the electric susceptibility, 2×2×2 k-mesh for the exact exchange in that response): 12 min on 16 vCPUs (AMD EPYC).", "Together these used 3.2 vCPU-hours."]}}